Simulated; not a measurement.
{"formula": "Ra(BF4)Cl", "space_group": "Pmn2_1", "property": "relaxed structure and formation energy", "method": {"name": "r²SCAN", "program": "dft", "known_error": "On oxides and halides in our tests, it missed measured formation enthalpies by 0.07 eV per atom and volumes by 1% on average."}, "notes": ["A learned potential took the relaxation's first steps, and DFT finished it. No distortion of lower symmetry was looked for, except any that an order of spins or orbitals brings, so the crystal may be unstable against one.", "The values with spin–orbit coupling rest on a further run, with no atom moved. All the others leave it out.", "The hull is built from a list of measured and predicted phases of these elements, in the same method. Most of those were relaxed by a learned potential and then loosely by DFT, which in a few left the potential's cell as it was.", "A label such as F1 counts that element's sites, in the structure's order.", "The formation energy is relative to bcc Ra, α-rhombohedral B, Cl₂ molecules and F₂ molecules.", "Our list of phases has no other structure of this formula, so none was compared.", "Nearly all the compounds of Ra from which the hull is built are copies of like elements' compounds, so a missing competing phase is likelier than usual.", "Radium has no stable isotope, so this crystal is radioactive.", "The gap of a halide in r²SCAN is typically 25 to 35% too narrow, by our tests."], "structure": {"cell": {"a": 5.338, "b": 9.584, "c": 4.824}, "sites": [["Ra", "2a", 0, 0.2043, 0], ["B", "2a", 0, 0.6335, 0.0835], ["Cl", "2a", 0, 0.9801, 0.499], ["F", "2a", 0, 0.4956, -0.0035], ["F", "2a", 0, 0.6428, 0.3734], ["F", "4b", 0.2164, 0.7018, 0.984]], "relaxed_in": "r²SCAN", "before_relaxation": {"source": "a guess, made by putting other elements into another crystal's structure, with its cell estimated from like compounds, by learned potentials and a fit to DFT's volumes", "space_group": "Pmn2_1", "cell": {"a": 5.358, "b": 9.675, "c": 4.773}, "sites": [["Ra", "2a", 0, 0.2035, 0], ["B", "2a", 0, 0.6316, 0.0958], ["Cl", "2a", 0, 0.9789, 0.5038], ["F", "2a", 0, 0.4952, 0.0102], ["F", "2a", 0, 0.6413, 0.388], ["F", "4b", 0.2151, 0.6988, 0.9921]]}}, "values": {"formation_energy_eV_per_atom": -3.37, "energy_above_hull_meV_per_atom": 0, "cohesive_energy_eV_per_atom": 5.15, "band_gap_eV": 6.34, "gap_is_direct": true, "least_direct_gap_eV": 6.34, "density_g_per_cm3": 4.69, "volume_Å3_per_atom": 17.63, "magnetic_order": "none", "formation_energy_with_spin_orbit_eV_per_atom": -3.367, "band_gap_with_spin_orbit_eV": 6.31, "least_direct_gap_with_spin_orbit_eV": 6.31, "dimensions_of_bonding": 3, "is_polar": true, "nearest_neighbours_Å": {"B–F": 1.39, "Ra–F": 2.79, "Ra–Cl": 3.2}, "neighbours": {"Ra": "7 F at 2.79 to 3.11 Å and 4 Cl (2 at 3.20 and 2 at 3.23 Å)", "B": "4 F (1 at 1.39, 1 at 1.40 and 2 at 1.41 Å)", "Cl": "4 Ra (2 at 3.20 and 2 at 3.23 Å)", "F1": "1 B at 1.39 Å and 1 Ra at 2.79 Å", "F2": "1 B at 1.40 Å and 2 Ra at 3.11 Å", "F3": "1 B at 1.41 Å and 2 Ra at 2.92 and 3.05 Å"}, "lowest_mixture_of_other_formulas": [{"formula": "Ra(BF4)2", "space_group": "C2/m", "share_of_atoms": 0.786, "formation_energy_eV_per_atom": -3.49, "structure_is_by_analogy": true}, {"formula": "RaCl2", "space_group": "Fm-3m", "share_of_atoms": 0.214, "formation_energy_eV_per_atom": -2.896, "structure_is_by_analogy": true}], "energy_above_that_mixture_meV_per_atom": -7}, "notes_on_the_results": {"notes": ["Through its 4 Cl and 7 F, Ra shares faces with 2 Ra, edges with 6 Ra and 2 B, and corners with 3 B. Through its 4 F, B shares edges with 2 Ra, and corners with 3 Ra.", "The relaxed crystal is itself among the listed phases, one built by analogy with a form of BaBClF₄.", "No moments survive from a start with parallel spins.", "The band gap is direct, at Γ. The valence bands are as high at the zone-boundary point k = (0, 0.5, 0), to within 0.01 eV. Here k is in the reciprocal axes of the conventional cell."]}, "run_times": {"relaxation_and_ground_state": ["The learned potential PET-MAD, first guess at the structure, which DFT may not use (14 atoms): 17 s on 4 vCPUs (AMD EPYC).", "r²SCAN single point, 3 runs (14 atoms): from 18 s (24 k-points) to 60 s (48 k-points, spin-polarised) on 4 vCPUs (Intel Xeon), summing to 2.2 min.", "r²SCAN relaxation (14 atoms, 48 k-points, 9 steps): 2.2 min on 4 vCPUs (Intel Xeon).", "r²SCAN single point with band energies (14 atoms, 48 k-points, bands at 71 k-points): 16 s on 16 vCPUs (Intel Xeon).", "r²SCAN single point with band energies (14 atoms, 48 k-points, bands at 16 k-points): 23 s on 4 vCPUs (Intel Xeon).", "r²SCAN+SOC single point with band energies (14 atoms, 24 k-points, bands at 14 k-points): 57 s on 16 vCPUs (Intel Xeon).", "Together these used 40 vCPU-minutes."]}}